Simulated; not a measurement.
{"series": "Adatoms on Co(0001) with Ir in a quarter of its top layer", "what_changes": "the adatom", "about": "These values are gathered from the members' own records, and the series may have further members that aren't given here. A pair of members is compared in the methods that have both. The methods disagree on it if two put it in opposite orders, each by more than any stated margin, and it's otherwise too close to tell if one is within that margin. Signs are counted likewise. A percentage is null where the mean size is within the margin. Agreement between methods doesn't show that they're right.", "quantities": [{"quantity": "barrier for hopping, in the easiest direction, in eV", "methods_and_checks": ["Plane-wave PAW in the DFT code. Sites and paths were searched on a learned potential that was corrected to each member's first method, and were converged in every semilocal one, while any hybrid's values are single points. A barrier for hopping is the highest saddle on the lowest route that was found from the adatom's lowest site to a copy of it, less that site's energy. On flat faces, mostly of metals, r²SCAN+rVV10's barriers have a median error of 26% against 87 measurements, which misses our mark of 20%. No strained, capped, alloyed or partly covered metal was among them."], "members": [{"member": "Co", "RPBE": 0.258, "r²SCAN+rVV10": 0.227}, {"member": "Cu", "RPBE": 0.082, "r²SCAN+rVV10": 0.111}, {"member": "Mo", "note": "Its own record lists a doubt.", "RPBE": 0.4, "r²SCAN+rVV10": 0.247}, {"member": "Ru", "RPBE": 0.337, "r²SCAN+rVV10": 0.405}], "agreement": {"margin": 0.02, "r²SCAN+rVV10 against RPBE": {"on_each_member's_sign": {"agree": 4, "disagree": 0}, "on_each_pair's_order": {"agree": 4, "disagree": 1, "too_close_to_tell": 1}, "mean_difference": -0.0218, "mean_absolute_difference_as_percent_of_the_mean_size": 26.1, "mean_absolute_difference_in_changes_between_members_as_percent_of_their_mean_size": 70.0}}}, {"quantity": "adsorption energy, in eV", "methods_and_checks": ["Plane-wave PAW in the DFT code. Sites and paths were searched on a learned potential that was corrected to each member's first method, and were converged in every semilocal one, while any hybrid's values are single points. An adsorption energy is from the clean slab and the free atom, and is negative where the atom binds. Against 26 measured adsorption energies of metal atoms, nearly all on metals, r²SCAN+rVV10's median error is 26% (0.53 eV; always guessing the measured median gives 15%), and it binds too strongly in 21. That misses our mark of 10%."], "members": [{"member": "Co", "RPBE": -3.289, "r²SCAN+rVV10": -3.861}, {"member": "Cu", "RPBE": -2.517, "r²SCAN+rVV10": -3.357}, {"member": "Mo", "note": "Its own record lists a doubt.", "RPBE": -3.604, "r²SCAN+rVV10": -3.577}, {"member": "Ru", "RPBE": -4.112, "r²SCAN+rVV10": -4.905}], "agreement": {"margin": 0.02, "r²SCAN+rVV10 against RPBE": {"on_each_member's_sign": {"agree": 4, "disagree": 0}, "on_each_pair's_order": {"agree": 5, "disagree": 1}, "mean_difference": -0.545, "mean_absolute_difference_as_percent_of_the_mean_size": 16.5, "mean_absolute_difference_in_changes_between_members_as_percent_of_their_mean_size": 55.3}}}]}